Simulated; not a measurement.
{"formula": "TaHTe2", "space_group": "R3m", "property": "refractive index and optical absorption", "method": {"name": "r²SCAN+rVV10 by independent particles, moved to HSE06's gap, without excitons, local fields, phonons or spin–orbit coupling", "program": "dft", "known_error": "In our tests on 54 crystals with direct gaps over 1.2 eV, it missed the refractive index measured below the gap by 3% on average, while Abbe numbers were about a quarter too high, and absorption near the edge was often only half the measured."}, "notes": ["Local fields would lower the index and the absorption most for light polarised perpendicular to its layers. In our tests on four layered semiconductors, that index less the one within the layers was 0.2 to 0.6 too high, so a large birefringence may be half the real one, and a small one many times too small or of the wrong sign.", "The onsets share the error of HSE06's gap. In our tests on 150 semiconductors to which it gave 1 to 4 eV, HSE06 missed the measured gap by 0.3 eV on average, and was up to about 1 eV too narrow in ionic ones.", "Coordinates of k are in the reciprocal axes of the conventional cell.", "The remaining notes are on the crystal's structure and ground state.", "The gap in r²SCAN+rVV10 is typically 20 to 30% too narrow, by our tests.", "With spin–orbit coupling a gap in r²SCAN+rVV10 is usually too narrow, so it needn't be nearer the real one than the gap without."], "caution": "Some of these results are doubtful; see the notes after them.", "structure": {"cell": {"a": 3.595, "c": 22.119}, "sites": [["Ta", "3a", 0, 0, 0], ["H", "3a", 0, 0, 0.3331], ["Te", "3a", 0, 0, 0.5797], ["Te", "3a", 0, 0, 0.7535]], "relaxed_in": "r²SCAN+rVV10", "starting_structure": "a guess, made by putting other elements into a known structure and scaling its cell"}, "values": {"refractive_index_at_long_wavelengths": 3.46, "electronic_permittivity": 12.0, "refractive_index_at_589_nm": 4.07, "refractive_index_at_589_nm_by_polarisation": {"across c": 4.26, "along c": 3.68}, "birefringence_at_long_wavelengths": 0.307, "birefringence_at_589_nm": 0.578, "abbe_number": null, "onset_of_direct_absorption_at_1_per_μm_eV": 2.32, "onset_above_band_gap_eV": 0.48, "onset_of_direct_absorption_at_10_per_μm_eV": 2.48, "direct_absorption_at_589_nm_per_μm": 0, "efficiency_of_an_ideal_solar_cell_0.5_μm_thick_by_direct_absorption_percent": 12.0}, "ground_state": {"method": "r²SCAN+rVV10", "program": "dft", "energy_above_hull_meV_per_atom": 0, "magnetic_order": "none"}, "notes_on_the_results": {"notes": ["Every transition is moved up by 0.39 eV, which makes the least direct gap 2.32 eV, as in HSE06. The band gap in HSE06 is 1.83 eV, and without phonons nothing is absorbed between the two.", "The transition across r²SCAN+rVV10's least direct gap, at a point near k = (0.18, 0.18, 0), is allowed: its Kane energy 2|p|²/m is 1.81 eV, as a mean over polarisations (2.4 across c and 0.52 along c).", "The polarisations' onsets lie close together: their spread, from where one reaches 1 per μm to where all do, is 0.02 eV.", "Up to 9 eV, the mean ε₂, smoothed by 0.1 eV, has a peak of 23 at 4.4 eV.", "The mean index rises by 0.7271 from 656 to 486 nm, for an Abbe number of 4.2, which doesn't count, since the crystal absorbs at or near those wavelengths.", "Sunlight (AM1.5G) offers 18.7 mA/cm² above the band gap of 1.83 eV, of which a film 500 nm thick on a mirror, with no reflection at its front, absorbs 8.6 by direct transitions. With only the radiative loss of a perfect absorber with that gap, a film's efficiency would be 12.0%. With so indirect a gap a real film also absorbs with a phonon's help, as silicon does, and could be far more efficient.", "Spin–orbit coupling, which is left out, narrows the least direct gap by 0.26 eV, and may move the onsets by as much. The absorption at 589 nm could then be much stronger. A solar cell's efficiency could be far from this one."]}, "run_times": {"this_property": ["HSE06 single point with band energies (4 atoms, 256 k-points, bands at 6 k-points): 29 s on 16 vCPUs (Intel Xeon).", "r²SCAN+rVV10 single point with independent-particle optics (4 atoms, 242 k-points, 121-point k-mesh for the optics, 45 bands, k·p interpolation between the k-points): 15 s on 4 vCPUs (Intel Xeon).", "r²SCAN+rVV10 single point with independent-particle optics (4 atoms, 242 k-points, 1 k-point for the optics, 13 empty bands): 12 s on 4 vCPUs (Intel Xeon).", "Together these used 9.5 vCPU-minutes."]}}